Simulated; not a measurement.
{"material": "SrNiGe", "space_group": "Pnma (62)", "method": "Plane-wave PAW DFT in our DFT code, on a perfect, fully ordered crystal, which may really be disordered, or stable only at another pressure or temperature. The main method, r²SCAN, relaxed it at 0 K within its space group, and searched its primitive cell for a lower electronic or magnetic state. Its Fermi surface is in r²SCAN, PBEsol, LAK (the meta-GGA of Lebeda, Aschebrock and Kümmel), HSE06 and r²SCAN with spin–orbit coupling, all from that structure and any moments, with no further search. Spin–orbit coupling is left out unless it's named. The interpolated bands were cut into sheets at a row of energies, for a thermal mean at 295 K, and Chambers's formula was summed over the electrons' semiclassical orbits on them, without magnetic breakdown. Except in any section on phonons, the scattering isn't calculated. Every state is assumed to have either the same mean free path λ or the same relaxation time, whose size then cancels from the weak-field Hall coefficient. In r²SCAN with spin–orbit coupling the sheets are the program's coarser ones, since the run with the usual ones failed. The Hall tensors for assumed scattering in r²SCAN with spin–orbit coupling, at 295 K, and any bands' parts of them, come instead from further runs, in which our own code summed the weak-field limit of Chambers's formula over the sheets' triangles, with no orbits. Those sheets were cut at the usual accuracy, though in r²SCAN with spin–orbit coupling without the program's optional refinement.", "definitions": "The Hall tensor R is that of E = (R B) × J, and is negative for electrons. Its mean is a third of its trace. The Hall density is 1/|eR|, from that mean, and counts the carriers only for a single round pocket. ρλ is the resistivity times an equal path, and its mean is that of the mean conductivity. The Hall mobility is the size of the mean R over the mean resistivity, so in an anisotropic metal it mixes directions. It's left out where the anisotropy is extreme, or puts it above the mobility for every choice of axes. The ballistic conductance is per area of the named plane. x lies along a, y in the plane of a and b, and z at right angles to both.", "tests": "Our tests, as shares of a Hall tensor's largest component (or of 0.5e-10 m³/C, if that is more), for assumed scattering: in the main method, finer meshes and sheets moved about 4,000 metals' tensors at 0 K by a median 0.3%, about one in 100 by over 10%, and the worst by 56%. Our own sum over the triangles stands in for the orbits where the usual sheets failed, where ρλ differs over tenfold between directions, or where the tensors at 0 and 295 K lie very far apart. In PBEsol, VASP with BoltzTraP2 repeated 131 cells of up to 8 atoms within a median 2.5% for equal paths and 5% for equal times, though a tenth were over about 20% off, and the worst 73%. The finer settings moved the mean transverse magnetoresistance at 100 T nm by a median 0.3% of itself and up to 20%, where it's over 0.001%. HSE06's k-mesh is twice as coarse as the others', and neither it nor the phonons' meshes were tested.", "lab_check": "Our Hall coefficients missed their lab check, which was fixed beforehand for equal paths. In 15 nonmagnetic compounds at room temperature, two of them silicides and none an aluminide, the main method's differed from the measured ones by a median 59%, with one sign wrong, and 5 of 14 elements' signs were wrong too. For equal times the compounds' differed by 57%, with no sign wrong. With the phonons' own scattering they differed by 39%, with no sign wrong, in the 14 that gave a value. Most of the measurements are of films or were read off figures, and three doubtful ones were left out. Other studies of three of our worst misses, which we looked for only afterwards, differ from those used by up to tenfold and lie nearer to ours, so these figures may overstate our errors up to twofold.", "series": ["Crystals in Pnma with 4 Ge, 4 Ni and 4 X in the primitive cell: Hall coefficients"], "doubts": ["Some of these results are doubtful; see the notes after them."], "with_the_phonons'_scattering": "Its phonons weren't calculated, so its stability is unchecked too.", "Hall_coefficient_at_295_K_for_assumed_scattering_1e-10_m3_C": {"r²SCAN": {"equal_mean_free_paths": {"field along a": -2.57, "field along b": -3.18, "field along c": -4.97, "mean": -3.57}, "equal_relaxation_times": {"field along a": -0.741, "field along b": -1.59, "field along c": -3.66, "mean": -2.0}}, "PBEsol": {"equal_mean_free_paths": {"field along a": -2.06, "field along b": -3.31, "field along c": -4.37, "mean": -3.25}, "equal_relaxation_times": {"field along a": 0.442, "field along b": -2.01, "field along c": -2.74, "mean": -1.44}}, "LAK": {"equal_mean_free_paths": {"field along a": -2.74, "field along b": -2.77, "field along c": -5.06, "mean": -3.52}, "equal_relaxation_times": {"field along a": -0.632, "field along b": -1.25, "field along c": -3.48, "mean": -1.78}}, "HSE06": {"equal_mean_free_paths": {"field along a": -5.64, "field along b": 10.1, "field along c": -3.99, "mean": 0.169}, "equal_relaxation_times": {"field along a": -3.63, "field along b": 3.64, "field along c": -5.43, "mean": -1.8}}, "r²SCAN with spin–orbit coupling": {"equal_mean_free_paths": {"field along a": -1.39, "field along b": -2.12, "field along c": -4.99, "mean": -2.83}, "equal_relaxation_times": {"field along a": 0.358, "field along b": -0.474, "field along c": -3.14, "mean": -1.09}}}, "its_mean_for_equal_paths": {"sign": "The methods disagree on its sign.", "range_across_methods_1e-10_m3_C": 3.74, "as_percent_of_their_mean_size": 140.0, "equal_times_give_the_opposite_sign_in": ["HSE06"]}, "from_that_mean": {"r²SCAN": {"sign": "as of electrons", "Hall_density_1e22_per_cm3": 1.75, "Hall_density_per_atom": 0.394, "Hall_mobility_for_each_nm_of_path_cm2_V_s": 1.36}, "PBEsol": {"sign": "as of electrons", "Hall_density_1e22_per_cm3": 1.92, "Hall_density_per_atom": 0.433, "Hall_mobility_for_each_nm_of_path_cm2_V_s": 1.35}, "LAK": {"sign": "as of electrons", "Hall_density_1e22_per_cm3": 1.77, "Hall_density_per_atom": 0.399, "Hall_mobility_for_each_nm_of_path_cm2_V_s": 1.3}, "r²SCAN with spin–orbit coupling": {"sign": "as of electrons", "Hall_density_1e22_per_cm3": 2.2, "Hall_density_per_atom": 0.497, "Hall_mobility_for_each_nm_of_path_cm2_V_s": 1.07}}, "by_band_in_r²SCAN_for_equal_paths": {"about": "The bands near the Fermi level, upwards in energy, but for those with next to no part. Two that a screw axis sticks together on a face of the zone count as one.", "bands": [{"percent_of_the_conductivity": 46.9, "part_of_the_mean_Hall_coefficient_1e-10_m3_C": 3.41}, {"percent_of_the_conductivity": 53.1, "part_of_the_mean_Hall_coefficient_1e-10_m3_C": -6.98}]}, "magnetoresistance": {"about": "The rise of the resistivity in a field, in % and to no finer than 0.001, for equal paths. It depends only on the field times the path. A mean is over fields and currents along x, y and z. These values have no lab check.", "transverse_mean": {"r²SCAN": {"100 T nm": 0.88, "1000 T nm": 39.0}, "PBEsol": {"100 T nm": 0.91, "1000 T nm": 37.0}, "LAK": {"100 T nm": 0.91, "1000 T nm": 40.0}, "HSE06": {"100 T nm": 1.4, "1000 T nm": 56.0}, "r²SCAN with spin–orbit coupling": {"100 T nm": 2.1, "1000 T nm": 52.0}}, "longitudinal_mean": {"r²SCAN": {"100 T nm": 0.48, "1000 T nm": 18.0}, "PBEsol": {"100 T nm": 0.51, "1000 T nm": 19.0}, "LAK": {"100 T nm": 0.5, "1000 T nm": 18.0}, "HSE06": {"100 T nm": 0.5, "1000 T nm": 15.0}, "r²SCAN with spin–orbit coupling": {"100 T nm": 0.49, "1000 T nm": 13.0}}, "in_r²SCAN_at_100_T_nm": {"field along x": {"current along x": 0.88, "current along y": 1.2, "current along z": 1.0}, "field along y": {"current along x": 0.73, "current along y": 0.19, "current along z": 0.5}, "field along z": {"current along x": 1.1, "current along y": 0.62, "current along z": 0.37}}}, "Fermi_surface": {"r²SCAN": {"rho_lambda_1e-16_ohm_m2": {"along a": 52.8, "along b": 19.2, "along c": 23.0, "mean": 26.2}, "mean_speed_1e5_m_s": 3.26, "ballistic_conductance_1e15_S_m2": {"(001)": 0.295, "(100)": 0.199, "(010)": 0.319, "(110)": 0.301, "(101)": 0.202, "(011)": 0.342, "(111)": 0.299}}, "PBEsol": {"rho_lambda_1e-16_ohm_m2": {"along a": 45.2, "along b": 17.7, "along c": 21.7, "mean": 24.0}, "mean_speed_1e5_m_s": 3.3, "ballistic_conductance_1e15_S_m2": {"(001)": 0.32, "(100)": 0.227, "(010)": 0.35, "(110)": 0.33, "(101)": 0.226, "(011)": 0.374, "(111)": 0.327}}, "LAK": {"rho_lambda_1e-16_ohm_m2": {"along a": 57.3, "along b": 19.7, "along c": 23.8, "mean": 27.2}, "mean_speed_1e5_m_s": 3.21, "ballistic_conductance_1e15_S_m2": {"(001)": 0.284, "(100)": 0.186, "(010)": 0.308, "(110)": 0.291, "(101)": 0.191, "(011)": 0.332, "(111)": 0.289}}, "HSE06": {"rho_lambda_1e-16_ohm_m2": {"along a": 58.4, "along b": 26.7, "along c": 27.5, "mean": 33.0}, "mean_speed_1e5_m_s": 3.63, "ballistic_conductance_1e15_S_m2": {"(001)": 0.241, "(100)": 0.166, "(010)": 0.235, "(110)": 0.23, "(101)": 0.171, "(011)": 0.256, "(111)": 0.231}}, "r²SCAN with spin–orbit coupling": {"rho_lambda_1e-16_ohm_m2": {"along a": 53.7, "along b": 19.0, "along c": 24.1, "mean": 26.6}, "mean_speed_1e5_m_s": 3.22, "ballistic_conductance_1e15_S_m2": {"(001)": 0.284, "(100)": 0.194, "(010)": 0.319, "(110)": 0.301, "(101)": 0.197, "(011)": 0.342, "(111)": 0.299}}}, "at_0_K": {"Hall_coefficient_1e-10_m3_C": {"r²SCAN": {"equal_mean_free_paths": {"field along a": -2.48, "field along b": -4.74, "field along c": -5.33, "mean": -4.18}, "equal_relaxation_times": {"field along a": -0.73, "field along b": -1.86, "field along c": -3.94, "mean": -2.18}}}, "largest_change_of_a_component_with_finer_meshes_and_sheets_in_r²SCAN": {"equal_mean_free_paths": {"1e-10_m3_C": 0.026, "percent_of_the_largest_component": 0.5}, "equal_relaxation_times": {"1e-10_m3_C": 0.01, "percent_of_the_largest_component": 0.2}}}, "copper_calculated_likewise": {"Hall_coefficient_at_295_K_1e-10_m3_C": {"with_the_phonons'_scattering": {"r²SCAN": -0.399, "PBEsol": -0.389, "RPBE": -0.477}, "equal_mean_free_paths": {"r²SCAN": -0.357, "PBEsol": -0.358, "LAK": -0.35, "HSE06": -0.375}, "equal_relaxation_times": {"r²SCAN": -0.452, "PBEsol": -0.453, "LAK": -0.444, "HSE06": -0.472}}, "transverse_magnetoresistance_at_100_T_nm_percent": {"r²SCAN": 0.027, "PBEsol": 0.027, "LAK": 0.027, "HSE06": 0.028}}, "structure_in_r²SCAN": {"conventional_cell": {"lengths_A": [5.7181, 4.1418, 11.4208], "angles_deg": [90.0, 90.0, 90.0]}, "primitive_vectors_A": [[5.7181, 0.0, 0.0], [0.0, 4.1418, 0.0], [0.0, 0.0, 11.4208]], "fractional_sites": [["Sr", 0.1199, 0.25, 0.1442], ["Sr", 0.3801, 0.75, 0.6442], ["Sr", 0.8801, 0.75, 0.8558], ["Sr", 0.6199, 0.25, 0.3558], ["Ni", 0.0989, 0.25, 0.4563], ["Ni", 0.4011, 0.75, 0.9563], ["Ni", 0.9011, 0.75, 0.5437], ["Ni", 0.5989, 0.25, 0.0437], ["Ge", 0.3654, 0.25, 0.8733], ["Ge", 0.1346, 0.75, 0.3733], ["Ge", 0.6346, 0.75, 0.1267], ["Ge", 0.8654, 0.25, 0.6267]]}, "notes_on_the_results": {"doubts": ["In r²SCAN its ρλ differs 2.7-fold between directions, so a polycrystal's Hall coefficient can lie far from this mean."]}, "run_times": ["r²SCAN relaxation of the crystal, with a search for lower electronic states, in our DFT code (12 atoms): 192 s on 32 vCPUs (AMD EPYC).", "r²SCAN Fermi sheets at 295 K, with their orbits in a magnetic field, in our DFT code (12 atoms): 87 s on 16 vCPUs (Intel Xeon).", "r²SCAN Fermi sheets at 0 K, with their orbits in a magnetic field, in our DFT code, 2 runs (12 atoms): 44 to 257 s each on 16 vCPUs (Intel Xeon).", "PBEsol Fermi sheets at 295 K, with their orbits in a magnetic field, in our DFT code (12 atoms): 90 s on 16 vCPUs (AMD EPYC).", "LAK Fermi sheets at 295 K, with their orbits in a magnetic field, in our DFT code (12 atoms): 90 s on 16 vCPUs (Intel Xeon).", "HSE06 Fermi sheets at 295 K, with their orbits in a magnetic field, in our DFT code (12 atoms): 145 s on 16 vCPUs (Intel Xeon).", "r²SCAN with spin–orbit coupling Fermi sheets at 295 K, with their orbits in a magnetic field, in our DFT code, in which at least one calculation stopped for want of memory: 260 s on 16 vCPUs (Intel Xeon).", "r²SCAN with spin–orbit coupling Fermi sheets at 295 K, with their orbits in a magnetic field, in our DFT code (12 atoms): 234 s on 16 vCPUs (Intel Xeon).", "r²SCAN with spin–orbit coupling Fermi sheets at 295 K, for the sum over their triangles, in our DFT code (12 atoms): 141 s on 16 vCPUs (AMD EPYC)."]}